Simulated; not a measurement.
{"formula": "CaCu3Ga2Sb2O12", "space_group": "Pn-3", "property": "band gap", "method": {"name": "HSE06, without phonons or spin–orbit coupling, but for the values that name the coupling", "program": "dft", "known_error": "In our tests on nine magnetic oxides of copper, HSE06's gap was always wider than the measured one, by 1.4 eV on average."}, "notes": ["The least direct gap is taken within one spin.", "Excitations within a partly filled d shell can absorb light far below this gap.", "That is with the moments along c, and is only an estimate, since a magnet's band edges may be other states in the two methods.", "The remaining notes are on the crystal's structure and ground state.", "r²SCAN can choose the wrong magnetic order, or give one to a crystal that really has none."], "structure": {"origin_choice": 2, "cell": {"a": 7.458}, "sites": [["Ca", "2a", 0.25, 0.25, 0.25], ["Cu", "6d", 0.25, 0.75, 0.75], ["Ga", "4b", 0, 0, 0], ["Sb", "4c", 0.5, 0.5, 0.5], ["O", "24h", 0.0543, 0.573, 0.7498]], "relaxed_in": "r²SCAN", "starting_structure": "a calculated one from the Open Quantum Materials Database"}, "values": {"band_gap_eV": 3.58, "gap_type": "indirect, but nearly direct", "valence_top_at": "X", "conduction_bottom_at": "Γ", "least_direct_gap_eV": 3.6, "least_direct_gap_at": "Γ", "band_gap_with_spin_orbit_eV": 3.57, "sizes_of_the_largest_moments_within_atomic_spheres_μB": {"Cu": 0.75}}, "ground_state": {"method": "r²SCAN", "program": "dft", "energy_above_hull_meV_per_atom": 32, "band_gap_eV": 1.82, "band_gap_with_spin_orbit_eV": 1.81, "magnetic_order": "ferromagnetic"}, "notes_on_the_results": {"notes": ["Both edges belong to the majority spin.", "The gap with spin–orbit coupling is HSE06's, less the 0.01 eV that the coupling takes from the gap in r²SCAN on this structure."]}, "run_times": {"this_property": ["HSE06 single point with band energies (40 atoms, 3×3×3 k-mesh, bands at 4 k-points, spin-polarised): 79 s on 32 vCPUs (AMD EPYC)."]}}